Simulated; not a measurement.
{"formula": "Rb4Np3O10", "space_group": "I4/mmm", "property": "plasma frequency and Fermi velocity", "method": {"name": "r²SCAN+U (U = 1 eV on Np)", "program": "The DFT code and BoltzTraP2 26.3.1", "known_error": "In our tests on 28 metals, its plasma frequencies missed the measured ones by 13% in the median and were mostly too high, most of all in the magnets Fe and FeSn, at 1.7 and 2.6 times the measured."}, "notes": ["BoltzTraP2 interpolated the bands from 583 irreducible k-points. The sums over the Fermi surface are at 300 K, without spin–orbit coupling, averaged over magnetic domains. The plasma frequency is Drude's, unscreened. All electrons are taken to have one mean free path λ, which isn't calculated. Correlations that make electrons heavier are left out.", "In reality an actinide's 5f bands are much changed by spin–orbit coupling and by correlation, which are left out, so these figures are only a rough guide wherever those bands reach the Fermi level.", "These figures depend on the U, and this method can leave a real Mott insulator metallic.", "These are the figures of the magnetic order that is given, and can change much with that order.", "The remaining notes are on the crystal's structure and ground state.", "The ground state's moments on neptunium are the spins alone, without the orbital moments that spin–orbit coupling brings. The real moments on neptunium, and their order, may be quite different, or they may vanish.", "r²SCAN+U can choose the wrong magnetic order, or give one to a crystal that really has none."], "caution": "Some of these results are doubtful; see the notes after them.", "values": {"plasma_frequency_eV": 0.94, "rms_fermi_velocity_1e5_m_per_s": 2.57, "resistivity_times_mean_free_path_1e-16_ohm_m2": 143, "lowest_plasma_frequency_eV": 0.0, "highest_plasma_frequency_eV": 1.15, "resistivity_times_mean_free_path_along_best_axis_1e-16_ohm_m2": 95.4, "resistivity_times_mean_free_path_along_worst_axis_1e-16_ohm_m2": null, "spin_polarisation_of_current_percent": 100}, "structure": {"cell": {"a": 4.335, "c": 31.284}, "sites": [["Rb", "4e", 0, 0, 0.2934], ["Rb", "4e", 0, 0, 0.4304], ["Np", "2a", 0, 0, 0], ["Np", "4e", 0, 0, 0.139], ["O", "4c", 0, 0.5, 0], ["O", "4e", 0, 0, 0.0763], ["O", "4e", 0, 0, 0.2], ["O", "8g", 0, 0.5, 0.1394]], "relaxed_in": "r²SCAN+U (U = 1 eV on Np)", "starting_structure": "a calculated one from the Alexandria database"}, "ground_state": {"method": "r²SCAN+U", "program": "dft", "energy_above_hull_meV_per_atom": 39, "magnetic_order": "ferromagnetic", "kind_of_order_is_decided_in_this_method": false}, "notes_on_the_results": {"notes": ["The plasma frequency is 1.15 eV in the ab plane and 0.00 along c, with a root mean square of 0.94.", "The resistivity times λ is 95.4 × 10⁻¹⁶ Ω m² in the ab plane and over 100000 along c, with a harmonic mean of 143. A product of over 999 isn't given as a value, since it is only rough, and the k-mesh's noise can make it far too low.", "The mean plasma frequency is 0.94 eV for the majority spin and 0.00 eV for the minority spin, which add in squares. In these sums the two spins have 0.09 and 0.00 states per eV and atom. With one relaxation time, the current's spin polarisation is 100%, in favour of the majority spin.", "A plasma frequency under 0.2 eV may be mostly the k-mesh's noise.", "In this method it has few carriers, whose number rests on a slight overlap of the bands, so these figures are only rough.", "The remaining notes are on the crystal's structure and ground state.", "The magnetic order is undecided, since the lowest states are too close to rank with confidence.", "The crystal comes out as a metal with its U, which suits insulators: a U favours moments, and an order of charges or orbitals that would open a gap can be missed."]}, "run_times": {"this_property": ["r²SCAN+U single point with band energies, 6 runs (17 atoms, 336 k-points, spin-polarised): from 2.6 min (bands at 82 k-points) to 4.2 min (bands at 291 k-points) on 16 vCPUs, summing to 21 min.", "BoltzTraP2, band interpolation and Boltzmann transport, 3 runs (17 atoms): from 2 s (9 bands, 82 irreducible k-points) to 4 s (8 bands, 583 irreducible k-points) on 4 vCPUs (AMD EPYC), summing to 8 s.", "Together these used 5.5 vCPU-hours."]}}